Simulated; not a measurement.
{"formula": "ScZr3Al2", "space_group": "Pnma", "property": "orbital make-up of the electronic states", "method": {"name": "r²SCAN, with Löwdin's projections of the states", "program": "our DFT code", "known_error": "In our tests on 61 crystals, our DFT code and VASP agreed within 0.05 eV on a centre and 1 point on a share nine times in ten, but another choice of orbitals often changes a share by 10 to 60% of itself, and typically moves a centre by 0.1 eV, or by 0.3 for an early metal's d and 0.7 for a metal's p."}, "notes": ["Our DFT code projects the states on free atoms' orbitals, made orthogonal by Löwdin's method, and our own script averages over energy, so counts and shares are approximate.", "A shell's centre is the mean energy of the middle 80% of its filled states, over all its element's atoms, and its marks are the means around their 10% and 90% points. Its count includes its share of the bonds, so a formally empty shell has one too.", "Energies are from the Fermi level, and states are counted down to −17 eV. A shell may have gaps between its marks, so its centre is a mean and needn't be a level. Weight in a distant band can pull a mark far out, and the centre too.", "Densities of states are of both spins, and are converged to about 5%, except beside narrow peaks and in dips. Those at the Fermi level are averaged over about 0.1 eV, so beside a steep edge they take in its tail.", "The rest of the states lies in shells that aren't named, such as most elements' outer s, or in no orbital, as between the atoms. Most metals' empty p shells aren't projected on, so their neighbours' counts and shares take in part of that weight.", "The d shell of Sc is wide enough to take in part of the neighbours' states, so its weight in the filled states and at the Fermi level can be too high."], "structure": {"cell": {"a": 10.393, "b": 3.188, "c": 15.132}, "sites": [["Sc", "4c", 0.0453, 0.25, 0.0927], ["Zr", "4c", 0.0239, 0.25, 0.4131], ["Zr", "4c", 0.2202, 0.25, 0.9222], ["Zr", "4c", 0.337, 0.25, 0.2484], ["Al", "4c", 0.2112, 0.25, 0.5796], ["Al", "4c", 0.4027, 0.25, 0.7565]], "relaxed_in": "r²SCAN", "starting_structure": "a calculated one from the Alexandria database"}, "values": {"filled_shells": {"Sc 3d": {"electrons_per_atom": 1.8, "centre_eV": -1.21, "lower_mark_eV": -3.3, "upper_mark_eV": -0.1}, "Zr 4d": {"electrons_per_atom": 3.1, "centre_eV": -1.41, "lower_mark_eV": -3.7, "upper_mark_eV": -0.3}, "Al 3p": {"electrons_per_atom": 2.3, "centre_eV": -2.29, "lower_mark_eV": -4.9, "upper_mark_eV": -0.6}}, "states_at_the_fermi_level_per_eV_per_atom": 0.71, "mean_states_per_eV_per_atom_in_ranges_from_the_fermi_level": {"−1.5 to 0 eV": 1.0, "−0.3 to 0 eV": 0.99, "0 to 0.3 eV": 0.58, "0 to 1.5 eV": 0.83}, "shares_at_the_fermi_level_percent": {"Zr 4d": 53, "Sc 3d": 24, "Al 3p": 14, "the rest": 9}, "states_at_the_fermi_level_per_eV_per_atom_of_its_element": {"Sc 3d": 1.0, "Zr 4d": 0.76, "Al 3p": 0.3}}, "ground_state": {"method": "r²SCAN", "program": "our DFT code", "energy_above_hull_meV_per_atom": 85, "magnetic_order": "none", "kind_of_order_is_decided_in_this_method": false}, "notes_on_the_results": {"notes": ["Within 1.5 eV of the Fermi level the density of states, per eV and atom and averaged over about 0.1 eV, is highest (1.19) at the upper end of that range. Within 1.5 eV of the Fermi level it is lowest (0.58) at +0.10 eV."]}, "run_times": {"this_property": ["Our DFT code, r²SCAN single point with density of states (24 atoms, 132 k-points, 735-point k-mesh for the density of states): 52 s on 16 vCPUs (AMD EPYC)."]}}